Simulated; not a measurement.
{"formula": "GaSb", "space_group": "F-43m", "property": "the optical frequencies, with the atoms that move in each", "method": {"name": "lattice dynamics at Γ, starting from the crystal as relaxed in r²SCAN+D4", "program": "our DFT code", "run_in": "r²SCAN+D4", "as_run": ["Our DFT code calculated the vibrations at Γ from displacements in r²SCAN+D4, for the relaxed crystal."], "in_general": "The harmonic frequencies at the zone centre of the primitive cell are calculated in the ground state's own method and magnetic order, for a metal or an insulator. They leave out the longitudinal shift, anharmonicity and the rest of the zone, so they can't show that a crystal is stable. Against 15 or more crystals' measurements, r²SCAN's and HSE06's highest frequency was typically 2 or 3% off, more if soft. Our DFT code gives the force constants, or VASP the forces on displaced atoms, from which our own scripts take them. The scripts impose the crystal's symmetry and the acoustic sum rule, and find the modes."}, "notes": ["Our DFT code calculated the vibrations at Γ from displacements in r²SCAN+D4, for the relaxed crystal."], "values": {"lowest_optical_vibration_at_Γ_in_cm⁻¹": 227, "highest_vibration_at_Γ_without_the_longitudinal_shift_in_cm⁻¹": 227}, "structure": {"cell": {"a": 6.105}, "sites": [["Ga", "4a", 0, 0, 0], ["Sb", "4c", 0.25, 0.25, 0.25]], "relaxed_in": "r²SCAN+D4", "starting_structure": "a calculated one from the Materials Project"}, "notes_on_the_results": {"notes": ["Optical vibrations at Γ in cm⁻¹: 227 (×3). Its kinetic energy is 64% Ga and 36% Sb. In a polar crystal these are the transverse frequencies.", "Each element's frequency in cm⁻¹, if one of its atoms moved in every primitive cell, all in step, with the other atoms held, as a root mean square over sites and directions: Ga 181 and Sb 137. The root mean square of all the frequencies at Γ, with the three acoustic ones as zero, is 160 cm⁻¹."]}, "run_times": {"this_calculation": ["Our DFT code, r²SCAN+D4 finite-difference Γ-point phonons with their ground state (2 atoms, 9×9×9 k-mesh): 25 s on 4 vCPUs (Intel Xeon)."]}}